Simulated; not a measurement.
{"formula": "Ba2PrSbO6", "space_group": "Fm-3m", "property": "Seebeck coefficient against doping and temperature", "of": {"carriers": "electrons"}, "method": {"name": "Boltzmann equation at a constant relaxation time, on HSE06's bands without spin–orbit coupling, as our own script fitted them to its levels and r²SCAN's", "program": "Our DFT code and BoltzTraP2 26.3.1", "known_error": "In our only tests with gaps over 1 eV in r²SCAN, on three oxides and TiCoSb, whose gaps reach 2.2 eV, it fell short of all 14 measured coefficients, typically by a third. Those tests were with spin–orbit coupling."}, "notes": ["BoltzTraP2 interpolated the bands from 65 k-points that symmetry leaves distinct, and misses further points near the edges by about 1 meV.", "Each mass is that of one parabolic band with as many electrons and the same conductivity or Seebeck coefficient.", "While one sign of carrier conducts, the coefficient depends on how the relaxation time changes with energy, and not on its length. The second set of values has scattering in proportion to the density of states, which in doped crystals missed measurements by more, nearly always falling short, and sometimes had the wrong sign.", "Doping only moves the Fermi level in the static crystal's bands, which is crude at 10²¹ per cm³. Phonon drag and polarons are left out, and whether the crystal can be so doped or so heated isn't calculated.", "The remaining notes are on the crystal's structure and ground state.", "A real form can lie above another if it is made at high pressure or temperature. DFT can also misrank two forms, as r²SCAN puts rutile above anatase, and hcp Co above bcc.", "Pr is calculated as trivalent, with its 4f electrons held in the core, so their moment and levels are left out. Its PAW file is pslibrary's, regenerated with an added f projector that was set by agreement with VASP.", "Pr's filled 4f level can really lie above the anions' bands, and narrow the gap greatly.", "The gap in r²SCAN is usually too narrow, unless a real 4f level lies inside it.", "The ground state's values with spin–orbit coupling are our DFT code's without it, plus the changes that VASP finds in r²SCAN, since our DFT code can't add it with our PAW files that hold 4f electrons in the core."], "caution": "Some of these results are doubtful; see the notes after them.", "values": {"net_doping_per_cm3": [1e+18, 1e+19, 1e+20, 1e+21], "seebeck_coefficient_microvolt_per_K": {"300 K": [-363, -177, -56, -42], "600 K": [-462, -270, -126, -80], "900 K": [-548, -354, -197, -114]}, "seebeck_coefficient_with_scattering_by_density_of_states_microvolt_per_K": {"300 K": [-312, -135, -25, -11], "600 K": [-401, -209, -47, -9], "900 K": [-454, -258, -82, -6]}, "conductivity_over_relaxation_time_1e18_per_ohm_m_s": {"300 K": [0.076, 0.75, 7.0, 52], "600 K": [0.073, 0.72, 6.8, 51], "900 K": [0.068, 0.67, 6.3, 48]}, "fermi_level_above_the_conduction_band_bottom_eV": {"300 K": [-0.04, 0.03, 0.2, 0.49], "600 K": [-0.14, -0.02, 0.18, 0.47], "900 K": [-0.27, -0.09, 0.13, 0.45]}, "conductivity_mass_in_electron_masses": {"300 K": [0.37, 0.37, 0.4, 0.54], "600 K": [0.39, 0.39, 0.42, 0.56], "900 K": [0.41, 0.42, 0.45, 0.58]}, "seebeck_mass_in_electron_masses": {"300 K": [0.36, 0.36, 0.41, 1.4], "600 K": [0.39, 0.4, 0.52, 1.4], "900 K": [0.51, 0.52, 0.67, 1.4]}, "highest_power_factor_over_relaxation_time_1e10_W_per_m_K2_s": {"300 K": 9.2, "600 K": 33, "900 K": 62}, "doping_at_that_power_factor_per_cm3": {"300 K": 1e+21, "600 K": 1e+21, "900 K": 1e+21}, "seebeck_coefficient_at_that_power_factor_microvolt_per_K": {"300 K": -42, "600 K": -80, "900 K": -114}, "with_a_coefficient_of_at_least_100_microvolt_per_K": {"highest_power_factor_over_relaxation_time_1e10_W_per_m_K2_s": {"300 K": 2.5, "600 K": 27}, "doping_at_that_power_factor_per_cm3": {"300 K": 2e+19, "600 K": 5e+20}, "seebeck_coefficient_at_that_power_factor_microvolt_per_K": {"300 K": -129, "600 K": -100}}, "gap_of_these_bands_eV": 5.68}, "structure": {"cell": {"a": 8.639}, "sites": [["Ba", "8c", 0.25, 0.25, 0.25], ["Pr", "4a", 0, 0, 0], ["Sb", "4b", 0.5, 0.5, 0.5], ["O", "24e", 0.2699, 0, 0]], "relaxed_in": "r²SCAN", "starting_structure": "a calculated one from the Materials Project"}, "ground_state": {"method": "r²SCAN", "program": "our DFT code", "energy_above_hull_meV_per_atom": 8, "magnetic_order_without_4f_moments": "none"}, "notes_on_the_results": {"notes": ["The bands are r²SCAN's, corrected by a fit to HSE06's own levels at 52 k-points. Near the edges the fit misses a point that is left out of it by about 2 meV, on average.", "The bands have a gap of 5.68 eV, against a gap of 4.80 eV in r²SCAN. The 4f electrons of Pr are held in the core. That leaves out their moments, which would scatter the carriers, and their levels, which may lie in the gap and trap them.", "Within 0.3 eV of their bottom, the conduction bands have minima at Γ (one valley) and at Γ (one valley, shared by 2 bands, 0.29 eV higher).", "These bands leave out spin–orbit coupling, which our DFT code can't give with the PAW files that we made to hold 4f in the core. It would change the coefficient wherever it splits or moves a band's edge. In VASP's r²SCAN, the bands have a gap of 4.78 eV with it, and a gap of 4.79 eV without.", "The highest power factor is sought among the dopings of 10¹⁷ to 10²¹ per cm³ that give the coefficient the carriers' own sign, and leave the Fermi level within 0.5 eV of the gap. At 300, 600 and 900 K it is still rising at one of those limits. At 300 and 600 K its coefficient is under 100 μV/K in size, so the carriers' own conduction of heat would leave a poor thermoelectric.", "The remaining notes are on the crystal's structure and ground state.", "The crystal lies 8 meV per atom above another structure of this formula, one from the Materials Project in space group R-3."]}, "run_times": {"this_property": ["Our DFT code, r²SCAN single point with band energies, 4 runs (10 atoms, 4×4×4 k-mesh): from 9 s (bands at 10 k-points) to 27 s (bands at 63 k-points) on 4 vCPUs (Intel Xeon), summing to 56 s.", "Gaussian-process model of a hybrid's correction to the bands, 3 runs: 1 to 2 s each on 4 vCPUs (AMD EPYC), summing to 4 s.", "Our DFT code, HSE06 single point with band energies, 2 runs (10 atoms, 3×3×3 k-mesh, light settings): 88 s (bands at 20 k-points) and 91 s (bands at 28 k-points) on 16 vCPUs (Intel Xeon).", "BoltzTraP2, band interpolation and Boltzmann transport (10 atoms, 15 bands, 65 irreducible k-points): 6 s on 4 vCPUs (AMD EPYC).", "BoltzTraP2, band interpolation and search for valleys (10 atoms, 15 bands, 65 irreducible k-points): 3 s on 4 vCPUs (AMD EPYC).", "Together these used 52 vCPU-minutes."]}}